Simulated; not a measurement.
{"formula": "W6Mo2Cr", "space_group": "Fmmm", "property": "Bader charges", "method": {"name": "r²SCAN, with Bader's analysis of the density", "program": "our DFT code", "known_error": "In our tests on over 100 crystals, our DFT code's and VASP's mean charges of an element differed by 0.01 e in the median, and by about 0.3 e at most, in perchlorates, where our DFT code's match a calculation with all the electrons."}, "notes": ["A Bader charge is not an oxidation state: in a salt it's usually smaller, and in an alloy it also counts how the atoms share the space.", "Our own script averages the atoms' charges, and gives any maximum of the density on a bond between two like atoms of a non-metal or metalloid to those atoms.", "Electrons between the atoms, as in an electride, count as an atom's unless the density has a maximum there.", "The values leave out spin–orbit coupling.", "The remaining notes are on the crystal's structure and ground state.", "r²SCAN puts the magnetic metals Cr, Fe and Co too low in energy beside many of their compounds, so one that has been made can seem unstable, most of all where that element is among its competing phases."], "structure": {"cell": {"a": 4.434, "b": 9.406, "c": 13.298}, "sites": [["W", "8h", 0, 0.3354, 0], ["W", "16m", 0, 0.1654, 0.1648], ["Mo", "8i", 0, 0, 0.3344], ["Cr", "4a", 0, 0, 0]], "relaxed_in": "r²SCAN", "starting_structure": "a calculated one from the Alexandria database"}, "values": {"mean_charges_e": {"W": -0.08, "Mo": 0.05, "Cr": 0.36}, "mean_basin_volumes_Å3": {"W": 16.3, "Mo": 14.8, "Cr": 11.2}}, "ground_state": {"method": "r²SCAN", "program": "our DFT code", "energy_above_hull_meV_per_atom": 71, "magnetic_order": "none"}, "run_times": {"this_property": ["Our DFT code, r²SCAN single point with Bader charges (9 atoms, 648 k-points): 77 s on 4 vCPUs (AMD EPYC)."]}}